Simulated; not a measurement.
{"formula": "K2HfF6", "space_group": "C2/c", "property": "orbital make-up of the electronic states", "method": {"name": "r²SCAN, with Löwdin's projections of the states", "program": "our DFT code", "known_error": "In our tests on 61 crystals, our DFT code and VASP agreed within 0.05 eV on a centre and 1 point on a share nine times in ten, but another choice of orbitals often changes a share by 10 to 60% of itself, and typically moves a centre by 0.1 eV, or by 0.3 for an early metal's d and 0.7 for a metal's p."}, "notes": ["Our DFT code projects the states on free atoms' orbitals, made orthogonal by Löwdin's method, and our own script averages over energy, so counts and shares are approximate.", "A shell's centre is the mean energy of the middle 80% of its filled states, over all its element's atoms, and its marks are the means around their 10% and 90% points. Its count includes its share of the bonds, so a formally empty shell has one too.", "What a shell has below the lowest energy that is counted, as in the 2s bands of N, O and F, is left out, so its count can be short.", "Energies are from the valence-band top, and states are counted down to −12 eV, or −17 for K 3p. A shell may have gaps between its marks, so its centre is a mean and needn't be a level. Weight in a distant band can pull a mark far out, and the centre too.", "The shares of the highest filled and the lowest empty state are means over any states that are degenerate with them. Those within 0.3 eV can differ, since a flatter band nearby can outweigh that state.", "The rest of the states lies in shells that aren't named, such as most elements' outer s, or in no orbital, as between the atoms. Most metals' empty p shells aren't projected on, so their neighbours' counts and shares take in part of that weight.", "These states are calculated without spin–orbit coupling, which would split Hf 5d.", "The remaining notes are on the crystal's structure and ground state.", "The gap of a halide in r²SCAN is typically 25 to 35% too narrow, by our tests."], "values": {"filled_shells": {"K 3p": {"electrons_per_atom": 6.0, "centre_eV": -9.48, "lower_mark_eV": -9.7, "upper_mark_eV": -9.3}, "Hf 5d": {"electrons_per_atom": 1.4, "centre_eV": -2.98, "lower_mark_eV": -3.9, "upper_mark_eV": -1.6}, "F 2p": {"electrons_per_atom": 5.6, "centre_eV": -1.61, "lower_mark_eV": -3.4, "upper_mark_eV": -0.4}}, "shares_within_0.3_eV_of_the_valence_band_top_percent": {"F 2p": 99, "the rest": 1}, "shares_within_0.3_eV_of_the_conduction_band_bottom_percent": {"Hf 5d": 83, "F 2p": 11, "the rest": 6}, "shares_of_the_highest_filled_state_percent": {"F 2p": 99, "the rest": 1}, "shares_of_the_lowest_empty_state_percent": {"Hf 5d": 79, "F 2p": 8, "the rest": 13}}, "structure": {"cell": {"a": 6.552, "b": 11.387, "c": 6.87, "beta": 90.95}, "sites": [["K", "8f", 0.021, 0.1561, 0.0024], ["Hf", "4e", 0, 0.4516, 0.25], ["F", "8f", 0.0337, 0.4011, 0.954], ["F", "8f", 0.1899, 0.3062, 0.2766], ["F", "8f", 0.2095, 0.0132, 0.2801]], "relaxed_in": "r²SCAN", "starting_structure": "a calculated one from the Materials Project"}, "ground_state": {"method": "r²SCAN", "program": "our DFT code", "energy_above_hull_meV_per_atom": 0, "magnetic_order": "none"}, "notes_on_the_results": {"notes": ["The highest energy at which K 3p holds most of the states is −9.34 eV, with no empty range between that and the next filled states."]}, "run_times": {"this_property": ["Our DFT code, r²SCAN single point with density of states (18 atoms, 100 k-points, 800-point k-mesh for the density of states): 31 s on 16 vCPUs (AMD EPYC)."]}}